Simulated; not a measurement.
{"series": "Scattering at the faces of W (bcc), with an ordered layer of O, with one on each of the face's smallest repeats", "what_changes": "the face", "about": "These values are gathered from the members' own records, and the series may have further members that aren't given here. A pair of members is compared in the methods that have both. The methods disagree on it if two put it in opposite orders, each by more than any stated margin, and it's otherwise too close to tell if one is within that margin. Signs are counted likewise. A percentage is null where the mean size is within the margin. Agreement between methods doesn't show that they're right.", "quantities": [{"quantity": "drift_lost", "methods_and_checks": ["Plane-wave PAW DFT in the DFT code gave the probabilities with which the face reflects each Bloch state at the Fermi level of a half-infinite crystal into each other one. Boltzmann's equation then gave what that costs a current along the face, with the crystal's own band velocities and one mean free path for all states. Nothing is fitted. Structures were relaxed in r²SCAN (with rVV10 under a sheet), in cells about 1 nm wide, but for steps and ordered layers. A learned potential first relaxed any defects and roughness, and annealed or melted any cover that was laid at random, which may have ordered. All methods share those structures. Faces and their endings were chosen by their geometry, and not by their energies. drift_lost is 0 for a face that keeps every electron's velocity along it, and 1 for a diffuse one, and it passes 1 where electrons are turned back. One minus it is the specularity that gives a thick film the same resistivity under Fuchs' boundary condition on this crystal's own Fermi surface. That isn't the one that the free-electron formula would fit, nor the share that keeps its wavevector. The added resistivity times the thickness is for one such face on a film that is much thicker than the mean free path, and doesn't depend on that path. Both are means over the current's directions in the face, unless one is named. A point defect's cross-section is the rise in drift_lost over the flat bare face's, times the area for each defect. The atoms are frozen. Left out are roughness on scales beyond the cell, any conduction by surface states or by a covering layer itself, collisions while an electron lingers at the face, and a thin film's own quantised bands. This method missed its lab check. The main method differed from 14 measured rises in resistivity of thin single-crystal films, of 6 elemental metals, by a factor of 1.8 on average (all too low), with a guessed roughness or cover and the other face diffuse. In the one magnet it was over fourfold too low. It differed from 12 measured effects of covering or roughening a face by a factor of 2.0 on average, and on differences between one metal's covers did hardly better than predicting none. Nearly all of those measurements are from one laboratory. No compound has a firm check. Earlier calculations of scattering at faces missed too. For adsorbates in eight small cells, a cutoff of 570 eV, a thicker slab and a denser self-consistent mesh each moved drift_lost by at most 1.5%, four times the summed k-points by at most 3% (but one bare face's by 7%), and a deeper and finer relaxation by at most 6%. Cells 1.5 times as wide moved it by at most 3% for four rough faces and by +13% for an oxidised one, and raised four lone adsorbates' cross-sections by 0 to 23%. A smearing of 0.2 eV can itself change a face's reflections. Quantum wave packets, in tight-binding models fitted to DFT, were run on wide unrelaxed films 4 to 10 nm thick, with a lifetime of 15 fs. Their rise over the bulk's resistivity was the following multiple of this model's for the same finite film: 1.07 to 1.4 for rough Cu(111) and Cu(100), 1.4 to 1.6 for rough Rh(111), 1.6 to 2.4 for rough Mo(100), 0.8 to 0.9 for flat Cu(111), 1.2 to 1.3 for flat Rh(111), and 1.6 to 1.9 for flat Mo(100). On flat Cu(100) they gave a rise of 2 to 4%, where this model gives under 0.5%."], "members": [{"member": "W(110)", "note": "It has one in each 7.1 Å². The layer's amount and order were imposed, and its stability wasn't tested. The layer was given the face's own period, so it can change no wavevector along it, as one with a moiré or with disorder could.", "r²SCAN": 0.076, "PBEsol": 0.101, "LAK": 0.059, "PBEsol+SOC": 0.074}, {"member": "W(100)", "note": "It has one in each 10.0 Å². In this cell the flat bare face is unreconstructed, though in a wider one it reconstructs, and its drift_lost in r²SCAN is then 0.43 at the Fermi level. The layer's amount and order were imposed, and its stability wasn't tested. The layer was given the face's own period, so it can change no wavevector along it, as one with a moiré or with disorder could.", "r²SCAN": 0.311, "PBEsol": 0.324, "LAK": 0.284, "PBEsol+SOC": 0.319}], "agreement": {"margin": 0.02, "all methods": {"on_each_member's_sign": {"agree": 2, "disagree": 0}, "on_each_pair's_order": {"agree": 1, "disagree": 0}}, "PBEsol against r²SCAN": {"on_each_member's_sign": {"agree": 2, "disagree": 0}, "on_each_pair's_order": {"agree": 1, "disagree": 0}, "mean_difference": 0.019, "mean_absolute_difference_as_percent_of_the_mean_size": 9.8, "mean_absolute_difference_in_changes_between_members_as_percent_of_their_mean_size": 5.1}, "LAK against r²SCAN": {"on_each_member's_sign": {"agree": 2, "disagree": 0}, "on_each_pair's_order": {"agree": 1, "disagree": 0}, "mean_difference": -0.022, "mean_absolute_difference_as_percent_of_the_mean_size": 11.4, "mean_absolute_difference_in_changes_between_members_as_percent_of_their_mean_size": 4.3}, "PBEsol+SOC against r²SCAN": {"on_each_member's_sign": {"agree": 2, "disagree": 0}, "on_each_pair's_order": {"agree": 1, "disagree": 0}, "mean_difference": 0.003, "mean_absolute_difference_as_percent_of_the_mean_size": 2.6, "mean_absolute_difference_in_changes_between_members_as_percent_of_their_mean_size": 4.3}}}, {"quantity": "one face's added resistivity times the film's thickness, in µΩ cm nm", "methods_and_checks": ["Plane-wave PAW DFT in the DFT code gave the probabilities with which the face reflects each Bloch state at the Fermi level of a half-infinite crystal into each other one. Boltzmann's equation then gave what that costs a current along the face, with the crystal's own band velocities and one mean free path for all states. Nothing is fitted. Structures were relaxed in r²SCAN (with rVV10 under a sheet), in cells about 1 nm wide, but for steps and ordered layers. A learned potential first relaxed any defects and roughness, and annealed or melted any cover that was laid at random, which may have ordered. All methods share those structures. Faces and their endings were chosen by their geometry, and not by their energies. drift_lost is 0 for a face that keeps every electron's velocity along it, and 1 for a diffuse one, and it passes 1 where electrons are turned back. One minus it is the specularity that gives a thick film the same resistivity under Fuchs' boundary condition on this crystal's own Fermi surface. That isn't the one that the free-electron formula would fit, nor the share that keeps its wavevector. The added resistivity times the thickness is for one such face on a film that is much thicker than the mean free path, and doesn't depend on that path. Both are means over the current's directions in the face, unless one is named. A point defect's cross-section is the rise in drift_lost over the flat bare face's, times the area for each defect. The atoms are frozen. Left out are roughness on scales beyond the cell, any conduction by surface states or by a covering layer itself, collisions while an electron lingers at the face, and a thin film's own quantised bands. This method missed its lab check. The main method differed from 14 measured rises in resistivity of thin single-crystal films, of 6 elemental metals, by a factor of 1.8 on average (all too low), with a guessed roughness or cover and the other face diffuse. In the one magnet it was over fourfold too low. It differed from 12 measured effects of covering or roughening a face by a factor of 2.0 on average, and on differences between one metal's covers did hardly better than predicting none. Nearly all of those measurements are from one laboratory. No compound has a firm check. Earlier calculations of scattering at faces missed too. For adsorbates in eight small cells, a cutoff of 570 eV, a thicker slab and a denser self-consistent mesh each moved drift_lost by at most 1.5%, four times the summed k-points by at most 3% (but one bare face's by 7%), and a deeper and finer relaxation by at most 6%. Cells 1.5 times as wide moved it by at most 3% for four rough faces and by +13% for an oxidised one, and raised four lone adsorbates' cross-sections by 0 to 23%. A smearing of 0.2 eV can itself change a face's reflections. Quantum wave packets, in tight-binding models fitted to DFT, were run on wide unrelaxed films 4 to 10 nm thick, with a lifetime of 15 fs. Their rise over the bulk's resistivity was the following multiple of this model's for the same finite film: 1.07 to 1.4 for rough Cu(111) and Cu(100), 1.4 to 1.6 for rough Rh(111), 1.6 to 2.4 for rough Mo(100), 0.8 to 0.9 for flat Cu(111), 1.2 to 1.3 for flat Rh(111), and 1.6 to 1.9 for flat Mo(100). On flat Cu(100) they gave a rise of 2 to 4%, where this model gives under 0.5%."], "members": [{"member": "W(110)", "note": "It has one in each 7.1 Å². The layer's amount and order were imposed, and its stability wasn't tested. The layer was given the face's own period, so it can change no wavevector along it, as one with a moiré or with disorder could.", "r²SCAN": 1.11, "PBEsol": 1.36, "LAK": 0.95, "PBEsol+SOC": 1.17}, {"member": "W(100)", "note": "It has one in each 10.0 Å². In this cell the flat bare face is unreconstructed, though in a wider one it reconstructs, and its drift_lost in r²SCAN is then 0.43 at the Fermi level. The layer's amount and order were imposed, and its stability wasn't tested. The layer was given the face's own period, so it can change no wavevector along it, as one with a moiré or with disorder could.", "r²SCAN": 6.05, "PBEsol": 5.61, "LAK": 6.5, "PBEsol+SOC": 6.45}], "agreement": {"margin": 0.3, "all methods": {"on_each_member's_sign": {"agree": 2, "disagree": 0}, "on_each_pair's_order": {"agree": 1, "disagree": 0}}, "PBEsol against r²SCAN": {"on_each_member's_sign": {"agree": 2, "disagree": 0}, "on_each_pair's_order": {"agree": 1, "disagree": 0}, "mean_difference": -0.095, "mean_absolute_difference_as_percent_of_the_mean_size": 9.6, "mean_absolute_difference_in_changes_between_members_as_percent_of_their_mean_size": 14.0}, "LAK against r²SCAN": {"on_each_member's_sign": {"agree": 2, "disagree": 0}, "on_each_pair's_order": {"agree": 1, "disagree": 0}, "mean_difference": 0.145, "mean_absolute_difference_as_percent_of_the_mean_size": 8.5, "mean_absolute_difference_in_changes_between_members_as_percent_of_their_mean_size": 12.3}, "PBEsol+SOC against r²SCAN": {"on_each_member's_sign": {"agree": 2, "disagree": 0}, "on_each_pair's_order": {"agree": 1, "disagree": 0}, "mean_difference": 0.23, "mean_absolute_difference_as_percent_of_the_mean_size": 6.4, "mean_absolute_difference_in_changes_between_members_as_percent_of_their_mean_size": 6.9}}}]}